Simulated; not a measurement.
{"formula": "Cu2MnAl", "space_group": "Fm-3m", "property": "relaxed structure and ground state", "method": {"name": "optB86b-vdW", "program": "VASP 6.6.1", "in_general": "The crystal is relaxed with density functional theory in VASP, a plane-wave PAW code, using optB86b-vdW, a nonlocal van der Waals functional, with spin. DFT starts from a learned potential's guess (PET-MAD or PET-OMat) where that lies near the starting structure, and from the starting structure too where the guess goes far. A few collinear magnetic orders are tried wherever a moment survives, and the relaxation keeps the starting symmetry unless such an order lowers it. All this is at 0 K, for perfectly ordered crystals, without zero-point energy, spin–orbit coupling or a Hubbard U. VASP gives the energies, forces and stresses, and our own optimiser moves the atoms and the cell, with the stress corrected for the finite cutoff.", "caveats": ["This functional's exchange is a GGA's, which makes a magnetic insulator's gap far too narrow, or closes it. In our test rev-vdW-DF2 gave NiCl₂ 1.0 eV, where HSE06 gave 4.2."]}, "notes": ["This functional's exchange is a GGA's, which makes a magnetic insulator's gap far too narrow, or closes it. In our test rev-vdW-DF2 gave NiCl₂ 1.0 eV, where HSE06 gave 4.2."], "structure": {"cell": {"a": 5.891}, "sites": [["Cu", "8c", 0.25, 0.25, 0.25], ["Mn", "4a", 0, 0, 0], ["Al", "4b", 0.5, 0.5, 0.5]], "relaxed_in": "optB86b-vdW", "starting_structure": "a measured one from the Crystallography Open Database", "before_relaxation": {"space_group": "Fm-3m", "cell": {"a": 5.95}, "sites": [["Cu", "8c", 0.25, 0.25, 0.25], ["Mn", "4a", 0, 0, 0], ["Al", "4b", 0.5, 0.5, 0.5]]}}, "values": {"volume_Å3_per_atom": 12.78, "density_g_per_cm3": 6.79, "formation_energy_eV_per_atom": -0.115, "band_gap_eV": 0.0, "magnetic_order": "ferromagnetic", "net_spin_moment_μB_per_formula_unit": 3.47, "largest_atomic_spin_moment_μB": 3.32}, "measured": ["Measured at an unlisted temperature: a = 5.950 Å (Wyckoff, The Structure of Crystals, second edition, 1931; COD 5910083). Cells that old were often given in kX units, and so may be 0.2% too short. The relaxed volume is 3.0% smaller."], "notes_on_the_results": {"notes": ["Relaxed Cu₂MnAl: space group Fm-3m, 4 atoms in the primitive cell, 12.78 Å³ per atom, 6.79 g/cm³", "Neighbours: Cu has 4 Al at 2.55 Å, 4 Mn at 2.55 Å and 6 Cu at 2.95 Å. Mn has 8 Cu at 2.55 Å and 6 Al at 2.95 Å. Al has 8 Cu at 2.55 Å and 6 Mn at 2.95 Å.", "Formation energy: −0.115 eV per atom, from fcc Cu (space group Fm-3m), antiferromagnetic γ-Mn (space group I4/mmm, not its usual form) and fcc Al (space group Fm-3m).", "Magnetism: ferromagnetic, with a net moment of 3.47 μB per formula unit (μ₀M = 0.792 T). The moments within atomic spheres, whose radii are about 0.4 of each atom's shortest bond and so grow with it, are Cu 0.05, Mn 3.32, Al −0.05 μB.", "This is the lowest state found from five collinear starts. On the structure relaxed from parallel spins, rougher runs with fewer k-points give the states these energies in meV per Mn, by the share of Mn–Mn pairs that are opposed: parallel, 0; 1/3 at 4.17 Å and 1/3 at 5.89 Å, +60; 2/3 at 4.17 Å and none at 5.89 Å, +139; half at 4.17 Å and all at 5.89 Å, +199. With each relaxed and with the full k-points, the best other state of short period lies 111 meV per Mn higher. An order that turns over less often, as with two layers up and two down, or unevenly, as with one spin in four, lies closer to parallel spins, at +58 meV per Mn with the full k-points, but isn't counted as the best other state. The list leaves out further states, from +221 up.", "Band gap (optB86b-vdW): none, so it is a metal. The density of states at the Fermi level, averaged over about 0.1 eV, is 0.33 per eV per atom. Its spin polarisation is 0%."]}, "run_times": {"this_calculation": ["VASP, optB86b-vdW single point, 6 runs (spin-polarised): from 21 s (4 atoms, 5×5×5 k-mesh, light settings) to 3.7 min (8 atoms, 567 k-points) on 16 vCPUs, summing to 7.3 min.", "VASP, optB86b-vdW single point, 3 runs (16 atoms, spin-polarised): from 1.8 min (128 k-points, light settings) to 3.0 min (256 k-points) on 32 vCPUs (AMD EPYC), summing to 7.0 min.", "The learned potential PET-OMat, finite-difference Hessian to precondition DFT's relaxation, 6 runs: from 8 s to 14 s (both of those: 16 atoms) on 4 vCPUs (Intel Xeon), summing to 63 s.", "VASP, optB86b-vdW relaxation, 4 runs (spin-polarised): from 83 s (4 atoms, 7×7×7 k-mesh, 3 steps) to 11 min (8 atoms, 245 k-points, 6 steps) on 16 vCPUs, summing to 20 min.", "VASP, optB86b-vdW relaxation, 2 runs (16 atoms, spin-polarised, 4 steps): 6.7 min (100 k-points) and 12 min (256 k-points) on 32 vCPUs (AMD EPYC).", "VASP, optB86b-vdW single point with band energies (4 atoms, 13×13×13 k-mesh, bands at 96 k-points, spin-polarised): 1.9 min on 16 vCPUs (AMD EPYC).", "Together these used 21 vCPU-hours."]}}